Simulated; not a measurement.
{"formula": "Ca4AgAuN", "space_group": "Cmcm", "property": "orbital make-up of the electronic states", "method": {"name": "r²SCAN, with Löwdin's projections of the states", "program": "our DFT code", "known_error": "In our tests on 61 crystals, our DFT code and VASP agreed within 0.05 eV on a centre and 1 point on a share nine times in ten, but another choice of orbitals often changes a share by 10 to 60% of itself, and typically moves a centre by 0.1 eV, or by 0.3 for an early metal's d and 0.7 for a metal's p."}, "notes": ["Our DFT code projects the states on free atoms' orbitals, made orthogonal by Löwdin's method, and our own script averages over energy, so counts and shares are approximate.", "A shell's centre is the mean energy of the middle 80% of its filled states, over all its element's atoms, and its marks are the means around their 10% and 90% points. Its count includes its share of the bonds, so a formally empty shell has one too.", "What a shell has below the lowest energy that is counted, as in the 2s bands of N, O and F, is left out, so its count can be short.", "Energies are from the Fermi level, and states are counted down to −12 eV. A shell may have gaps between its marks, so its centre is a mean and needn't be a level. Weight in a distant band can pull a mark far out, and the centre too.", "Densities of states are of both spins, and are converged to about 5%, except beside narrow peaks and in dips. Those at the Fermi level are averaged over about 0.1 eV, so beside a steep edge they take in its tail.", "The empty d shell of Ca is projected on for the shares, and not for the counts.", "The d shell of Ca is wide enough to take in part of the neighbours' states, so its weight at the Fermi level can be too high.", "These states are calculated without spin–orbit coupling, which would split Au 5d."], "caution": "Some of these results are doubtful; see the notes after them.", "structure": {"cell": {"a": 6.725, "b": 15.21, "c": 6.735}, "sites": [["Ca", "4c", 0, 0.0866, 0.25], ["Ca", "4c", 0, 0.4097, 0.25], ["Ca", "8d", 0.25, 0.25, 0], ["Ag", "4c", 0, 0.6077, 0.25], ["Au", "4c", 0, 0.8871, 0.25], ["N", "4c", 0, 0.2498, 0.25]], "relaxed_in": "r²SCAN", "starting_structure": "a calculated one from the Alexandria database"}, "values": {"filled_shells": {"Ag 4d": {"electrons_per_atom": 9.9, "centre_eV": -4.94, "lower_mark_eV": -5.0, "upper_mark_eV": -4.8}, "Au 5d": {"electrons_per_atom": 9.9, "centre_eV": -4.49, "lower_mark_eV": -4.6, "upper_mark_eV": -4.3}, "N 2p": {"electrons_per_atom": 4.9, "centre_eV": -2.11, "lower_mark_eV": -2.9, "upper_mark_eV": -1.3}}, "states_at_the_fermi_level_per_eV_per_atom": 0.31, "mean_states_per_eV_per_atom_in_ranges_from_the_fermi_level": {"−1.5 to 0 eV": 0.33, "−0.3 to 0 eV": 0.6, "0 to 0.3 eV": 0.23, "0 to 1.5 eV": 0.6}, "shares_at_the_fermi_level_percent": {"Ca 3d": 47, "N 2p": 5, "Au 5d": 1, "the rest": 47}, "states_at_the_fermi_level_per_eV_per_atom_of_its_element": {"Ca 3d": 0.26, "Ag 4d": 0.01, "Au 5d": 0.016, "N 2p": 0.11}}, "ground_state": {"method": "r²SCAN", "program": "our DFT code", "energy_above_hull_meV_per_atom": 58, "magnetic_order": "none"}, "notes_on_the_results": {"notes": ["Within 1.5 eV of the Fermi level the density of states, per eV and atom and averaged over about 0.1 eV, is highest (1.08) at +1.30 eV. It stays above half of that from +0.73 to +1.48 eV. Within 1.5 eV of the Fermi level it is lowest (0.042) at −1.20 eV.", "The rest of the states lies in shells that aren't named, such as most elements' outer s, or in no orbital, as between the atoms. At the Fermi level it is so large that the named shells are a poor description. Most metals' empty p shells aren't projected on, so their neighbours' counts and shares take in part of that weight."]}, "run_times": {"this_property": ["Our DFT code, r²SCAN single point with density of states, 2 runs (14 atoms, 6×6×6 k-mesh, 1,210-point k-mesh for the density of states): 54 to 78 s each on 16 vCPUs.", "Of these, the runs added for the analysis of the shells (methods run: r²SCAN) used 14 vCPU-minutes.", "Of these, the runs added for the analysis of the Fermi level (methods run: r²SCAN) used 21 vCPU-minutes.", "A calculation may also rest on runs that weren't added for it."]}}